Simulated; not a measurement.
{"formula": "PtS", "space_group": "P4_2/m", "property": "point defect", "of": {"defect": "F on S's site"}, "method": {"name": "HSE06 supercell at one k-point, with the atoms held where r²SCAN left them after a search in PBEsol, and corrected for its size", "program": "VASP 6.6.1, with our DFT code for the band gap and the permittivities, and pydefect 0.10.1 for the correction", "known_error": "Twenty donors' levels were 0.13 eV from measured ones on average, but the eight deeper than 0.1 eV were 0.3 off and the worst 1.2."}, "notes": ["Charges from +1 to −1 were calculated, in a supercell of 64 atoms whose images lie 11.3 Å apart. There, at one mean-value k-point, away from Γ, VASP relaxed eight defect structures with PBEsol, and then, with r²SCAN, the best at each charge that the defect held. A relaxation stops, often at its first step in the second functional, once it is predicted to gain under 4 meV more in the first or 8 meV in the second, and that gain is counted. One that runs out of steps may have up to 50 meV left. The size correction (after Kumagai and Oba) uses a static permittivity of 15.3 to 15.9 by axis, from our DFT code's perturbation theory with r²SCAN. That functional gives this crystal a direct gap of only 0.54 eV, so the permittivity is a rough one, from a coarse k-mesh that avoids the points of high symmetry.", "Only the nearest neighbours are listed, so longer bonds may be left out.", "The remaining notes are on the crystal's structure and ground state.", "A real form can lie above another if it is made at high pressure or temperature. DFT can also misrank two forms, as r²SCAN puts rutile above anatase, and hcp Co above bcc."], "caution": "Some of these results are doubtful; see the notes after them.", "structure": {"cell": {"a": 6.45, "c": 6.616}, "sites": [["Pt", "2c", 0, 0.5, 0], ["Pt", "2e", 0, 0, 0.25], ["Pt", "4j", 0.4709, 0.2556, 0], ["S", "8k", 0.1937, 0.3072, 0.2269]], "relaxed_in": "r²SCAN", "starting_structure": "a calculated one from the Materials Project"}, "values": {"host_band_gap_eV": 1.25, "stable_charges": [1, 0], "transition_levels": [{"charges": "+1/0", "above_valence_band_eV": null, "below_conduction_band_eV": null}]}, "ground_state": {"method": "r²SCAN", "program": "our DFT code", "energy_above_hull_meV_per_atom": 36, "magnetic_order": "none"}, "notes_on_the_results": {"notes": ["VASP then ran HSE06 on three of the defect's structures and on the perfect cell, with the atoms held. Those are the states that were stable in r²SCAN or might become so, and the hybrid hasn't tested any other charge. The valence-band top is the perfect cell's highest level, moved by r²SCAN's step from its k-point to the true top, and the gap of 1.3 eV is HSE06's by our DFT code. These values leave out spin–orbit coupling, which narrows the ground state's gap by 0.07 eV.", "A carrier is widely spread in the hybrid. In so small a cell its exchange with itself and the size correction then make its level too deep, so that isn't settled.", "As the Fermi level rises through the gap, the defect's charge goes from +1 to 0. (+1/0) isn't settled, and came out 0.99 eV above the valence-band top and 0.26 eV below the conduction-band bottom. No negative state was found to be stable in the gap (though the crossing (0/−1) lies only 0.05 eV inside the conduction band).", "Counting from the valence-band top, the study from r²SCAN's energies, in the same gap, has (+1/0) shallow, about 0.039 eV from the conduction-band bottom by a hydrogen-like model.", "At a charge of +1, it has 4 Pt at 2.28 to 2.43 Å, where S had 4 Pt at 2.32 to 2.36 Å. At a charge of 0, with one unpaired electron and 37% of the atoms' spin on two Pt, it has 4 Pt at 2.28 to 2.45 Å, where S had 4 Pt at 2.32 to 2.36 Å.", "At a charge of 0 a carrier has a wide orbital, which in so small a cell gains up to 0.12 eV too much by exchange with itself, so it may be bound that much less.", "At a charge of −1 the extra electrons spread widely from each of the search's usual starting structures that settled in PBEsol, whose conduction band lies too low. So four distorted starting structures were relaxed again at a k-point where that band lies 0.26 eV higher. None gave a settled structure with those electrons localised in the gap. A DX centre isn't ruled out.", "The remaining notes are on the crystal's structure and ground state.", "The crystal lies 36 meV per atom above another structure of this formula, a measured one (COD 1011334) in space group P4_2/mmc.", "In r²SCAN, a gap as narrow as this crystal's is often half the real one, or less."]}, "run_times": {"this_property": ["Our DFT code, r²SCAN single point (16 atoms, 36 k-points): 6 s on 4 vCPUs (AMD EPYC).", "Our DFT code, HSE06 single point with band energies (16 atoms, 54 k-points, bands at 5 k-points): 1.7 min on 16 vCPUs (AMD EPYC).", "Our DFT code, r²SCAN single point with band energies (16 atoms, 5×5×5 k-mesh, bands at 4 k-points): 14 s on 4 vCPUs (AMD EPYC).", "Our DFT code, r²SCAN DFPT permittivity and Born charges with their ground state (16 atoms, 32 k-points): 2.5 min on 16 vCPUs (AMD EPYC).", "Our DFT code, r²SCAN DFPT Γ-point phonons with their ground state (16 atoms, 32 k-points): 10 min on 16 vCPUs (AMD EPYC).", "pydefect, finite-size charge corrections, 10 runs: 1 to 3 s each on 4 vCPUs, summing to 18 s.", "Its runs, timed or not, include those on the perfect crystal, and the semilocal search for the defect's structures."]}}